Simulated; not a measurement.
{"formula": "Sr2TeS", "space_group": "R-3m", "property": "spin–orbit splittings at the band edges", "method": {"name": "r²SCAN with spin–orbit coupling", "program": "dft", "known_error": "In our tests on 11 semiconductors with no atom heavier than tellurium, r²SCAN's split-off energies were typically 5% under the measured ones (in Carrier and Wei, arXiv:cond-mat/0403409), while its gaps are usually too narrow, and its spin splittings have had only one test against measurement (Sakano et al., arXiv:1205.3005)."}, "notes": ["The bands, and so the gap, were made self-consistent with spin–orbit coupling, with no atom moved.", "The crystal has an inversion, which with time reversal keeps every level twofold, so no band's spins are split.", "Coordinates of k are in the reciprocal axes of the conventional cell.", "The remaining notes are on the crystal's structure and ground state.", "The gap in r²SCAN+rVV10 is typically 20 to 30% too narrow, by our tests.", "With spin–orbit coupling a gap in r²SCAN+rVV10 is usually too narrow, so it needn't be nearer the real one than the gap without."], "caution": "Some of these results are doubtful; see the notes after them.", "structure": {"cell": {"a": 4.47, "c": 22.08}, "sites": [["Sr", "6c", 0, 0, 0.2421], ["Te", "3a", 0, 0, 0], ["S", "3b", 0, 0, 0.5]], "relaxed_in": "r²SCAN+rVV10", "starting_structure": "a calculated one from the Alexandria database"}, "values": {"r²SCAN_gap_without_the_coupling_eV": 2.03, "r²SCAN_gap_with_the_coupling_eV": 1.79, "valence_top_at": "Γ", "conduction_bottom_at": "zone-boundary point k = (0, 0.5, 1)", "valence_spin_splitting_meV": 0, "valence_spin_splitting_coefficient_α_eV_Å": 0, "conduction_spin_splitting_meV": 0, "conduction_spin_splitting_coefficient_α_eV_Å": 0}, "ground_state": {"method": "r²SCAN+rVV10", "program": "dft", "energy_above_hull_meV_per_atom": 42, "magnetic_order": "none"}, "notes_on_the_results": {"notes": ["Without the coupling, the valence edge at Γ has three levels within 499 meV. With it, the second pair of levels there lies 313 meV lower than the first, and the third 924 meV lower. The closest fit to one threefold level has a split-off energy of 632 meV. That doesn't count as a value, since levels so far apart may be unrelated, and fit by chance.", "Without the coupling, the conduction edge isn't a threefold level that lies clear of the other bands, so it gets no split-off energy."]}, "run_times": {"this_property": ["r²SCAN single point, 2 runs (4 atoms): 5 s (75 k-points) and 6 s (338 k-points) on 4 vCPUs (AMD EPYC).", "r²SCAN single point with band energies, 2 runs (4 atoms, 75 k-points): 5 s (bands at 8 k-points) and 6 s (bands at 69 k-points) on 4 vCPUs (AMD EPYC).", "r²SCAN+SOC single point with band energies (4 atoms, 75 k-points, with a search for the band edges over many further k-points): 9 s on 16 vCPUs (AMD EPYC).", "Together these used 3.9 vCPU-minutes."]}}